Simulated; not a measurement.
{"formula": "Ba2V4Te3O18", "space_group": "C2/c", "property": "relaxed structure and ground state", "method": {"name": "r²SCAN", "program": "VASP 6.6.1", "in_general": "The crystal is relaxed with density functional theory in VASP, a plane-wave PAW code, using r²SCAN, a meta-GGA functional, with spin. DFT starts from a learned potential's guess (PET-MAD or PET-OMat) where that lies near the starting structure, and from the starting structure too where the guess goes far. A few collinear magnetic orders are tried wherever a moment survives, and the relaxation keeps the starting symmetry unless such an order lowers it. All this is at 0 K, for perfectly ordered crystals, without zero-point energy, spin–orbit coupling, a Hubbard U or long-range dispersion forces. VASP gives the energies, forces and stresses, and our own optimiser moves the atoms and the cell, with the stress corrected for the finite cutoff."}, "values": {"volume_Å3_per_atom": 15.28, "density_g_per_cm3": 4.63, "formation_energy_eV_per_atom": -2.275, "cohesive_energy_eV_per_atom": 5.24, "band_gap_eV": 3.19, "least_direct_gap_eV": 3.22, "magnetic_order": "none"}, "structure": {"cell": {"a": 19.878, "b": 5.671, "c": 14.826, "beta": 99.14}, "sites": [["Ba", "8f", 0.1648, 0.0766, 0.2937], ["V", "8f", 0.0168, 0.1013, 0.1007], ["V", "8f", 0.2264, 0.0272, 0.088], ["Te", "4e", 0, 0.6357, 0.25], ["Te", "8f", 0.1101, 0.3965, 0.968], ["O", "8f", 0.026, 0.182, 0.9818], ["O", "8f", 0.0442, 0.1431, 0.6853], ["O", "8f", 0.0541, 0.2212, 0.3766], ["O", "8f", 0.0795, 0.2775, 0.1478], ["O", "8f", 0.091, 0.3154, 0.8432], ["O", "8f", 0.1667, 0.1208, 0.987], ["O", "8f", 0.1962, 0.1861, 0.6443], ["O", "8f", 0.1943, 0.4263, 0.4362], ["O", "8f", 0.2371, 0.2526, 0.1591]], "relaxed_in": "r²SCAN", "starting_structure": "a measured one from the Crystallography Open Database", "before_relaxation": {"space_group": "C2/c", "cell": {"a": 19.81, "b": 5.619, "c": 14.817, "beta": 98.87}, "sites": [["Ba", "8f", 0.164, 0.0646, 0.2953], ["V", "8f", 0.0176, 0.0934, 0.1012], ["V", "8f", 0.2258, 0.0166, 0.0868], ["Te", "4e", 0, 0.6253, 0.25], ["Te", "8f", 0.1101, 0.3997, 0.9691], ["O", "8f", 0.0253, 0.1855, 0.9816], ["O", "8f", 0.0456, 0.155, 0.6861], ["O", "8f", 0.0528, 0.2106, 0.3734], ["O", "8f", 0.0802, 0.2718, 0.1486], ["O", "8f", 0.0906, 0.3262, 0.8438], ["O", "8f", 0.1667, 0.1241, 0.9864], ["O", "8f", 0.1944, 0.2002, 0.6409], ["O", "8f", 0.1944, 0.4144, 0.4371], ["O", "8f", 0.237, 0.2387, 0.1606]]}}, "measured": ["Measured at an unlisted temperature: a = 19.810 Å, b = 5.619 Å, c = 14.817 Å and β = 98.87° (Liang et al., Journal of Solid State Chemistry, 2017; COD 1560485). The relaxed volume is 1.3% larger. In the measured cell, the relaxed fractional coordinates put every atom within 0.10 Å of its measured place."], "notes_on_the_results": {"notes": ["Relaxed Ba₂V₄Te₃O₁₈: space group C2/c, 54 atoms in the primitive cell, 15.28 Å³ per atom, 4.63 g/cm³", "Neighbours: Ba has 10 O at 2.69 to 3.08 Å. V1 has 5 O at 1.65 to 2.11 Å [VO₅ square pyramid]. V2 has 4 O at 1.64 to 1.83 Å [VO₄ tetrahedron, uneven bonds, angles 106 to 114°]. Te1 has 4 O (2 at 1.88 and 2 at 2.11 Å, the nearest two 96° apart). Te2 has 4 O at 1.89 to 2.10 Å. O1 has 2 V at 1.86 and 2.11 Å and 1 Te at 2.10 Å. O2, O6 and O8 have 1 Te at 1.88 to 2.07 Å, 1 V at 1.77 to 1.89 Å (Te–O–V 130 to 136°) and 1 Ba at 2.89 to 3.07 Å. O3 and O4 have 1 V at 1.65 to 1.66 Å and 1 Ba at 2.77 to 2.81 Å. O5 has 2 Te at 1.89 and 2.11 Å (129° apart) and 1 Ba at 2.82 Å. O7 and O9 have 1 V at 1.64 to 1.65 Å and 2 Ba at 2.69 to 3.08 Å. The shortest V–V distance is 3.17 Å and Ba–V 3.47 Å.", "DFT ends in this structure both from the starting structure and from a learned potential's guess.", "Formation energy: −2.275 eV per atom, from bcc Ba (space group Im-3m), bcc V (space group Im-3m), trigonal Te (space group P3_121) and O₂ molecules.", "Magnetism: no moments survive from a start with parallel spins.", "Band gap (r²SCAN): 3.19 eV, indirect, from the zone-boundary point k = (0.5, 0.5, 0) to a point near k = (0, 0.15, 0). The least direct gap is 3.22 eV, at the zone-boundary point k = (0.5, 0.5, 0). Here k is in the reciprocal axes of the conventional cell."]}, "run_times": {"this_calculation": ["The learned potential PET-OMat, first guess at the structure, which DFT may not use (54 atoms): 11 s on 4 vCPUs (Intel Xeon).", "VASP, r²SCAN single point, 3 runs (54 atoms): from 25 min (10 k-points, spin-polarised, light settings) to 37 min (36 k-points) on 16 vCPUs (AMD EPYC), summing to 90 min.", "The learned potential PET-OMat, finite-difference Hessian to precondition DFT's relaxation, 2 runs (54 atoms): 15 to 19 s each on 4 vCPUs (Intel Xeon).", "VASP, r²SCAN relaxation, 2 runs (54 atoms): 60 min (9 k-points, 6 steps) and 87 min (10 k-points, 10 steps) on 16 vCPUs (AMD EPYC).", "VASP, r²SCAN single point with band energies (54 atoms, 15 k-points, bands at 79 k-points): 2.6 h on 16 vCPUs (AMD EPYC).", "Together these used 105 vCPU-hours."]}}